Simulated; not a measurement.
{"formula": "SiC", "space_group": "P6_3mc", "property": "a dopant's or impurity's charge states, levels and formation energy", "of": {"defect": "Te on C's site", "site": ["C", "2a", 0, 0, 0.1874]}, "series": ["Guests on C's site in SiC (P6_3mc)", "Te on C's site in different crystals"], "results": {"r²SCAN": {"method": {"name": "r²SCAN supercell at one k-point, searched from several starting structures in PBEsol, corrected for its size, and set against HSE06's band edges, with the energies of the states that are stable or nearly so from a larger supercell of 184 atoms", "program": "VASP 6.6.1 for the supercells and the alignment of the band edges, and our DFT code for the host's permittivities, gap in HSE06 and competing phases, with our own scripts for the search, the relaxations and the size correction", "known_error": "As it's run here, against 16 measured levels of s and p elements on a site (12 in Si or Ge), this method was 0.09 eV off on average, or 7% of the gap (34% at worst), where guessing mid-gap is 31% off. That passed our mark. It gave no value for 2 more. The tests of the method as it's run here weren't blind: the calculation, and our rules for which values count, were refined after results on those cases had been seen, though nothing was fitted to them. Formation energies were checked only for 8 interstitial 3d metals in Si, and were 0.43 eV (16%) from measured ones on average, and mostly too low.", "formation_energies": "They are VASP's, all lowered by 0.05 eV, which is our DFT code's difference from it on single points at a charge of +2, each with its own elements. That is because VASP's PAW files here are lighter."}, "values": {"host_band_gap_in_HSE06_eV": 3.14, "stable_charges": null, "transition_levels": [{"charges": "+2/+1", "above_valence_band_eV": null, "below_conduction_band_eV": null}], "formation_energy_with_fermi_level_at_valence_band_top_eV": {"+2": 3.35, "+1": null}, "formation_energy_with_fermi_level_in_mid_gap_eV": 6.49, "growth_for_these_energies": {"favours_the_defect": "most", "chemical_potentials_from_elements_at_0_K_eV": {"Te": -0.21, "C": -0.59}, "in_equilibrium_with": ["elemental Si", "solid Si₂Te₃ from our own calculations"]}}, "bader_charges": {"method": "Bader's partition of r²SCAN's density in our DFT code, on VASP's structures and spins, in units of e. They are usually much smaller than formal charges.", "by_the_cell's_charge": {"+2": {"guest": -1.36, "atom_that_it_replaces": -2.89, "nearest_neighbours": [{"element": "Si", "count": 4, "mean_charge": 2.81, "in_the_perfect_crystal": 2.89}]}, "0": {"guest": -1.33, "atom_that_it_replaces": -2.89, "nearest_neighbours": [{"element": "Si", "count": 4, "mean_charge": 2.69, "in_the_perfect_crystal": 2.89}]}}}, "second_code": {"method": "Our DFT code repeated the stable states in r²SCAN as single points on VASP's structures and spins, with its own PAW files and its own energies of the elements. It then searched each for a lower electronic state, with the spin free and the atoms held. The structures, the band edges, any change in a larger supercell and any hydrogen-like estimate are taken from the first calculation, so those aren't checked.", "formation_energy_from_the_elements_in_mid_gap": {"VASP_eV": 6.91, "dft_eV": 6.86, "difference_as_percent": -0.7}, "search_by_charge": {"+2": "It found no state more than 0.05 eV lower.", "0": "It found no state more than 0.05 eV lower."}}}, "HSE06": {"method": {"name": "HSE06 supercell at one k-point, with the atoms relaxed from where r²SCAN left them after a search in PBEsol, and corrected for its size, with r²SCAN's changes of energy in a larger supercell of 184 atoms", "program": "Our DFT code, after the semilocal runs in VASP 6.6.1, with our own scripts for the search, the relaxations and the size correction", "known_error": "As it's run here, against 18 measured levels of s and p elements on a site (13 in Si or Ge), this method was 0.08 eV off on average, or 9% of the gap (36% at worst), and mostly too high, where guessing mid-gap is 32% off. That passed our mark. The tests of the method as it's run here weren't blind: the calculation, and our rules for which values count, were refined after results on those cases had been seen, though nothing was fitted to them."}, "values": {"host_band_gap_eV": 3.14, "stable_charges": null, "transition_levels": [{"charges": "+2/0", "above_valence_band_eV": null, "below_conduction_band_eV": null}]}}, "DD-RSH-CAM": {"method": {"name": "DD-RSH-CAM supercell at one k-point, with the atoms relaxed from where r²SCAN left them after a search in PBEsol, and corrected for its size, with r²SCAN's changes of energy in a larger supercell of 184 atoms", "program": "Our DFT code, after the semilocal runs in VASP 6.6.1, with our own scripts for the search, the relaxations and the size correction", "known_error": "As it's run here, against 16 measured levels of s and p elements on a site (13 in Si or Ge), this method was 0.10 eV off on average, or 10% of the gap (42% at worst), and mostly too high, where guessing mid-gap is 31% off. That passed our mark. It gave no value for 2 more. The tests of the method as it's run here weren't blind: the calculation, and our rules for which values count, were refined after results on those cases had been seen, though nothing was fitted to them."}, "values": {"stable_charges": null, "transition_levels": null}}}, "agreement": "No functional gave this defect settled charges or levels, so there are none to compare.", "formation_energy_from_the_elements_in_mid_gap": {"about": "The guest comes from its element at 0 K, and any atom that it replaces returns to its own, so no compound limits their chemical potentials. The Fermi level is in the middle of HSE06's gap, and each method has its own lowest charge there. The elements have r²SCAN's structures and magnetic orders in each method, but for weak moments and moves worth under 0.05 eV, and any change that r²SCAN found in a larger supercell is added in each. Unless it's noted otherwise, the r²SCAN and rev-vdW-DF2 values are VASP's, shifted by our DFT code's difference from it on single points in r²SCAN. The HSE06 value comes from the same code and supercells as its levels, with no dispersion forces. The rev-vdW-DF2 value comes from single points in VASP on r²SCAN's structures and spins, at each charge within 0.5 eV of the lowest in r²SCAN. HSE06's and rev-vdW-DF2's formation energies haven't been checked against measurements.", "r²SCAN": {"program": "VASP, shifted towards our DFT code", "charge": 2, "energy_eV": 6.86}, "HSE06": {"program": "our DFT code", "charge": 2, "energy_eV": 6.64, "by_charge_with_fermi_level_at_valence_band_top_eV": {"+2": 3.5}}, "rev-vdW-DF2": {"program": "VASP, shifted towards our DFT code", "charge": 2, "energy_eV": 6.89}, "agreement": {"on_the_sign": "they agree", "spread_eV": 0.25, "spread_as_percent_of_the_mean_size": 4}}, "explaining_quantities": {"about": "These are for the first supercell, and the charges that came out stable, except those whose energy is only an estimate. Each functional relaxes from the last one's structure, and stops once it's predicted to gain under 8 meV more (16 in r²SCAN, after its first step), so distances may be a few hundredths of an Å off its own minimum, or still the last one's. One k-point can split bonds that should be equal, by as much as 6% for a soft centre in a narrow gap, and so a splitting of that size doesn't show a real distortion. A guest's move off its site may be false too. Orbitals are Kohn–Sham ones at the supercell's one k-point, which misses the band edges, and count from that functional's own valence-band top with no correction for the cell's charge, so they aren't transition levels. The nearest atoms needn't all be bonded.", "host_band_edges_on_r²SCAN's_structure_with_the_mean_potentials_aligned": {"r²SCAN": {"valence_band_top_eV": 0.0, "conduction_band_bottom_eV": 2.61}, "HSE06": {"valence_band_top_eV": -0.48, "conduction_band_bottom_eV": 2.66}}, "host_static_permittivity_in_r²SCAN_principal_values": [9.8, 9.8, 10.4], "r²SCAN": {"moments_and_shares": "within VASP's atomic spheres", "nearest_atoms_of_the_replaced_atom_Å": {"Si": [1.89, 1.89, 1.89, 1.89]}, "by_charge": {"+2": {"is_settled": false, "nearest_atoms_Å": {"Si": [2.34, 2.34, 2.34, 2.36]}, "guest_off_its_site_Å": 0.09, "largest_move_of_a_host_atom_Å": 0.56, "the_cell's_moment_μB": 0, "highest_filled_orbital": {"eV": -0.21, "percent_on_the_guest": 4}, "lowest_empty_orbital": {"eV": 2.55, "percent_on_the_guest": 6}}, "0": {"is_settled": false, "nearest_atoms_Å": {"Si": [2.34, 2.37, 2.4, 2.4]}, "guest_off_its_site_Å": 0.05, "largest_move_of_a_host_atom_Å": 0.55, "the_cell's_moment_μB": 0, "highest_filled_orbital": {"eV": 2.36, "percent_on_the_guest": 6}, "lowest_empty_orbital": {"eV": 2.87, "percent_on_the_guest": 1}}}}, "HSE06": {"moments_and_shares": "Hirshfeld's and Voronoi's, in our DFT code", "nearest_atoms_of_the_replaced_atom_Å": {"Si": [1.89, 1.89, 1.89, 1.89]}, "by_charge": {"+2": {"is_settled": false, "no_atom_moved_in_this_functional": true, "nearest_atoms_Å": {"Si": [2.34, 2.34, 2.34, 2.36]}, "guest_off_its_site_Å": 0.09, "largest_move_of_a_host_atom_Å": 0.56, "the_cell's_moment_μB": 0, "highest_filled_orbital": {"eV": -0.22, "percent_on_the_guest": 3}, "lowest_empty_orbital": {"eV": 3.1, "percent_on_the_guest": 2}}, "0": {"is_settled": false, "nearest_atoms_Å": {"Si": [2.36, 2.38, 2.4, 2.42]}, "guest_off_its_site_Å": 0.05, "largest_move_of_a_host_atom_Å": 0.57, "the_cell's_moment_μB": 0, "highest_filled_orbital": {"eV": 2.67, "percent_on_the_guest": 3}, "lowest_empty_orbital": {"eV": 3.4, "percent_on_the_guest": 0}}}}, "DD-RSH-CAM": {"moments_and_shares": "Hirshfeld's and Voronoi's, in our DFT code", "nearest_atoms_of_the_replaced_atom_Å": {"Si": [1.89, 1.89, 1.89, 1.89]}, "by_charge": {"+2": {"is_settled": false, "nearest_atoms_Å": {"Si": [2.34, 2.34, 2.35, 2.38]}, "guest_off_its_site_Å": 0.07, "largest_move_of_a_host_atom_Å": 0.56, "the_cell's_moment_μB": 0, "highest_filled_orbital": {"eV": -0.22, "percent_on_the_guest": 3}, "lowest_empty_orbital": {"eV": 3.31, "percent_on_the_guest": 2}}, "0": {"is_settled": false, "nearest_atoms_Å": {"Si": [2.36, 2.38, 2.4, 2.41]}, "guest_off_its_site_Å": 0.05, "largest_move_of_a_host_atom_Å": 0.57, "the_cell's_moment_μB": 0, "highest_filled_orbital": {"eV": 2.61, "percent_on_the_guest": 2}, "lowest_empty_orbital": {"eV": 3.61, "percent_on_the_guest": 0}}}}}, "structure": {"host": {"relaxed_in": "r²SCAN", "relaxed_by": "our DFT code", "cell": {"a": 3.078, "c": 10.077}, "sites": [["Si", "2a", 0, 0, 0], ["Si", "2b", "1/3", "2/3", 0.2501], ["C", "2a", 0, 0, 0.1874], ["C", "2b", "1/3", "2/3", 0.4381]], "starting_structure": "a calculated one from the Alexandria database"}, "defect_in_r²SCAN": {"supercell_vectors_Å": [[0.0, 0.0, 10.077], [9.233, 5.331, 0.0], [0.0, 10.662, 0.0]], "the_16_nearest_atoms_from_the_guest_by_charge_Å": {"+2, not settled": [["Si", 0.0, 2.18, 0.86], ["Si", 1.89, -1.09, 0.87], ["Si", -1.89, -1.09, 0.87], ["Si", 0.0, 0.0, -2.36], ["C", -1.59, 0.92, -2.5], ["C", 0.0, -1.83, -2.5], ["C", 1.59, 0.92, -2.5], ["C", -3.16, 0.0, 0.09], ["C", -1.58, -2.73, 0.09], ["C", 1.58, 2.73, 0.09], ["C", 1.58, -2.73, 0.09], ["C", 3.16, 0.0, 0.09], ["C", -1.58, 2.74, 0.09], ["Si", 0.0, 0.0, 3.24], ["C", -1.58, -0.91, 2.68], ["C", 0.0, 1.82, 2.68]], "0, not settled": [["Si", -0.04, 0.0, -2.34], ["Si", -1.96, -1.11, 0.75], ["Si", -0.05, 2.27, 0.76], ["Si", 1.95, -1.16, 0.77], ["Si", -0.04, 0.0, 3.11], ["C", 3.12, 0.01, -0.03], ["C", 1.55, 2.73, -0.03], ["C", 1.55, -0.92, 2.57], ["C", 1.52, -2.75, -0.04], ["C", -0.04, 1.83, 2.57], ["C", 1.54, 0.91, -2.6], ["C", -0.04, -1.82, -2.6], ["C", -1.63, -0.92, 2.57], ["C", -1.64, 2.72, -0.03], ["C", -1.61, -2.74, -0.02], ["C", -1.62, 0.91, -2.6]]}}}, "notes": {"on all the methods": ["Charges from +2 to 0 were calculated, in a supercell of 96 atoms whose images lie 10.1 Å apart. There, at one mean-value k-point, away from Γ, VASP relaxed 44 defect structures with PBEsol, and then, with r²SCAN, the best at each charge that the defect held. A relaxation stops, often at its first step in the second functional, once it is predicted to gain under 4 meV more in the first or 8 meV in the second (16 after its first step), and that gain is counted. One that runs out of steps may have up to 50 meV left. The size correction (after Kumagai and Oba) uses a static permittivity of 9.8 to 10.4 by axis. Of the structures in PBEsol, 12 began from random distortions on the reported site, at charges of +2, +1 and 0. Where PBEsol left other forms near the best there, the lowest few were relaxed in r²SCAN too. That stage found no clearly lower state that is counted. Each of two sites of C had its own search through the charges. The numbers here are for the site C1, on which the defect costs least in PBEsol at a charge of +2.", "An element's sites are numbered in the order in which the structure lists them.", "Every value leaves out spin–orbit coupling, which in r²SCAN hardly changes the host's gap.", "The host was relaxed with its symmetry kept. On a coarser k-mesh that both codes took, VASP's gap with the supercell's PAW files differs from our DFT code's in HSE06 by +0.004 eV (+0.1%), and in DD-RSH-CAM by +0.027 eV (+0.8%).", "DD-RSH-CAM's share of exact exchange comes from the electronic permittivity in r²SCAN, and wasn't made self-consistent. Fitted to the screening in the random-phase approximation on r²SCAN's bands, its inverse range is 1.45 Å⁻¹.", "The search can still miss a lower structure. In 91 settled defects of a random sample, twelve further random starting structures at each charge that they held lowered the least energy at some Fermi level by over 0.1 eV in 11, in r²SCAN's first supercell. The median of those falls was 0.4 eV (17% of the gap), and the largest 1.9 eV. Counting unstable charges too, 27 of 424 states fell by over 0.1 eV. This record's values include no such further random structures.", "To scale any error here, 0.1 eV is 3.2% of this crystal's gap in HSE06. The tests and other runs of ours that the methods' notes cite mostly used earlier builds of the programs."], "on r²SCAN": ["Aligned by the mean electrostatic potential, HSE06's valence-band top lies 0.48 eV below r²SCAN's, and its conduction-band bottom 0.05 eV above r²SCAN's, whose gap is 2.61 eV with the supercell's settings. Unless it is said below, a deep level stays put while those edges move, so its depth changes by that edge's shift.", "With r²SCAN, VASP also relaxed the states that are stable or nearly so in a larger supercell, of 184 atoms whose images lie 13.0 Å apart, and corrected them likewise. That changed their energies by −0.16 eV at +2 and +0.01 eV at 0. The results include those changes, while the structures are the first cell's. Any other charge takes the change of the nearest one that was repeated. Counting from the valence-band top, the first cell alone gave (+2/0) unsettled at 2.68 eV. A still larger cell might move the formation energy by up to as much again, either way.", "The level (+2/+1) isn't settled: at a charge of +1, the search for a trapped electron found, as its lowest, one that has at most a quarter of its orbital on any one atom, and whose depth this method can't give. Such a carrier can still be a small polaron that one atom shares with its neighbours. By r²SCAN or r²SCAN+rVV10, with the self-interaction taken out, most that we examined had over two thirds of their orbital on seven atoms. At a charge of 0 the electron has a wide orbital made of the band's own states, so that electron's energy is counted from the conduction-band bottom, and moves with it from r²SCAN to HSE06.", "At a charge of +2, it has 4 Si at 2.35 Å, where C had 4 Si at 1.89 Å. At a charge of 0, it has 4 Si at 2.34 to 2.40 Å, where C had 4 Si at 1.89 Å.", "No run was made at a negative charge, since the search stops where PBEsol shows no level of the defect's own for more electrons, so such a state isn't ruled out.", "The levels on the other site are only for information, and are from r²SCAN's energies in the first supercell, counted from HSE06's valence-band top. On C2 it costs 0.02 eV more in mid-gap, and has (+2/0) unsettled at 2.47 eV. So a lower state on another site may have been missed.", "These further numbers aren't settled. A state at a charge of +1 isn't counted, since a carrier might trap itself more deeply. If it is counted, then by r²SCAN's own states, at +2, +1 and 0, (+2/+1) lies 0.63 eV below the conduction-band bottom, and (+1/0) lies 0.12 eV below the conduction-band bottom. A carrier in a wide orbital is counted from its band edge there, and moves with it from r²SCAN to HSE06. The energy of an electron in a wide orbital depends on the cell. At its one k-point, the perfect crystal's lowest empty level lies 0.39 eV above the conduction-band bottom. At a charge of +1 the search for a trapped electron found one that is bound by 0.88 eV, but only 19% of it lies on its leading atom. The distortion that traps the electron costs 0.40 eV, so that its light would peak at 1.85 eV.", "Whether a charge more negative than +1 is stable isn't known, since that turns on an energy that this method can't give.", "These numbers aren't settled, and are only for information. The charges that came out stable are +2 and 0. With the Fermi level at the valence-band top, the formation energy came out at 6.30 eV or less at a charge of +1 and 8.88 eV at 0. A bound isn't a run's energy, but that of the next charge with a weakly bound carrier added. Counted from the valence-band top, the runs put the level (+2/0) at 2.76 eV.", "The supercell's shape and volume were held, and the strain around this Te reaches its images, so the formation energies may be too high or too low.", "HSE06 often makes so wide a gap too narrow, by a few tenths of an eV or, in the widest, by over 2 eV, so levels may lie further from one edge or both than is given, and one just inside the true gap may be missed. The edges' error also passes into the formation energies of charged states, and of those with a shallow or localised carrier.", "The chemical potentials rest on energies at 0 K in r²SCAN, by our DFT code, of the elements, the host and any competing phases, each relaxed within its symmetry and searched for lower magnetic states in small cells. Those phases were picked from lists of known and predicted crystals by earlier calculations and learned potentials' estimates, so one may have been missed. Unmeasured cells that seem to be only the host with a little of the guest weren't counted.", "The potentials depend on a compound of which our lists have no measured structure. If it isn't really so stable, the defect would usually cost less.", "Only the nearest neighbours are listed, so longer bonds may be left out."], "on HSE06": ["Our DFT code then relaxed the perfect cell and three of the defect's structures in HSE06, on the same lattice. The perfect cell's atoms hardly moved. The valence-band top and the gap of 3.14 eV are HSE06's by our DFT code for the crystal's own cell, whose atoms were relaxed likewise, but on a k-mesh and with its symmetry kept. That hardly changed the gap.", "At each structure's end our DFT code searched for a lower electronic state, with the net spin free. The atoms were held in that search, so it can miss a state that is lower only once they have moved. For the states that count it found none more than 0.03 eV lower.", "With r²SCAN, VASP also relaxed the states that are stable or nearly so in a larger supercell, of 184 atoms whose images lie 13.0 Å apart, and corrected them likewise. That changed their energies by −0.16 eV at +2 and +0.01 eV at 0. HSE06 wasn't run in that cell, and its energies at those charges are given the same changes. Any other charge takes the change of the nearest one that was repeated.", "As the Fermi level rises through the gap, the defect's charge seems to go from +2 to 0. (+2/0) isn't settled: at a charge of +1, the search for a trapped electron found, as its lowest, one that has at most a quarter of its orbital on any one atom, and whose depth this method can't give. Such a carrier can still be a small polaron that one atom shares with its neighbours. By r²SCAN or r²SCAN+rVV10, with the self-interaction taken out, most that we examined had over two thirds of their orbital on seven atoms. Whatever that state's energy, the charges +2 and 0 cross 2.68 eV above the valence-band top and 0.46 eV below the conduction-band bottom. The charge of 0 may not be stable at all, since the state at a charge of +1 may lie lower. No negative state was found to be stable in the gap.", "Counting from the valence-band top, the study from r²SCAN's energies, in the same gap, has (+2/0) unsettled at 2.76 eV. Not all of that study's levels are settled.", "At a charge of +2, it has 4 Si at 2.35 Å, where C had 4 Si at 1.89 Å. At a charge of 0, it has 4 Si at 2.36 to 2.42 Å, where C had 4 Si at 1.89 Å.", "The defect's own relaxation in HSE06 gained 0.00 eV at +2 and 0.02 eV at 0. At a charge of 0 a carrier has a wide orbital, which in so small a cell gains up to 0.13 eV too much by exchange with itself, so it may be bound that much less.", "No run was made at a negative charge, since the search stops where PBEsol shows no level of the defect's own for more electrons, so such a state isn't ruled out.", "The levels on the other site are only for information, and are from r²SCAN's energies in the first supercell, counted from HSE06's valence-band top. On C2 it costs 0.02 eV more in mid-gap, and has (+2/0) unsettled at 2.47 eV. So a lower state on another site may have been missed.", "These further numbers aren't settled. A state at a charge of +1 isn't counted, since a carrier is held only weakly or loosely, and a distortion that wasn't calculated might trap it. If it is counted, then by HSE06's own states, at +2, +1 and 0, (+2/+1) lies 0.66 eV below the conduction-band bottom, and (+1/0) lies 0.27 eV below the conduction-band bottom. The energy of an electron in a wide orbital depends on the cell. At its one k-point, the perfect crystal's lowest empty level lies 0.40 eV above the conduction-band bottom, and the electron gains up to 0.13 eV by exchange with itself.", "HSE06 often makes so wide a gap too narrow, by a few tenths of an eV or, in the widest, by over 2 eV, so levels may lie further from one edge or both than is given, and one just inside the true gap may be missed.", "Only the nearest neighbours are listed, so longer bonds may be left out."], "on DD-RSH-CAM": ["Our DFT code then relaxed the perfect cell and three of the defect's structures in DD-RSH-CAM, on the same lattice. The perfect cell's atoms hardly moved. The valence-band top and the gap of 3.34 eV are DD-RSH-CAM's by our DFT code for the crystal's own cell, whose atoms were relaxed likewise, but on a k-mesh and with its symmetry kept. That hardly changed the gap. DD-RSH-CAM's share of exact exchange falls from 100% at short range to 15% at long range, which is the inverse of the crystal's electronic permittivity, and is half way between at 0.3 Å.", "At each structure's end our DFT code searched for a lower electronic state, with the net spin free. The atoms were held in that search, so it can miss a state that is lower only once they have moved. For the states that count it found none more than 0.03 eV lower.", "With r²SCAN, VASP also relaxed the states that are stable or nearly so in a larger supercell, of 184 atoms whose images lie 13.0 Å apart, and corrected them likewise. That changed their energies by −0.16 eV at +2 and +0.01 eV at 0. DD-RSH-CAM wasn't run in that cell, and its energies at those charges are given the same changes. Any other charge takes the change of the nearest one that was repeated.", "Its levels in DD-RSH-CAM aren't settled, since at a charge of 0 a carrier has a wide orbital, which in so small a cell gains up to 0.3 eV too much by exchange with itself.", "Counting from the valence-band top, the study from r²SCAN's energies, in HSE06's gap of 3.1 eV, has (+2/0) unsettled at 2.76 eV. Not all of that study's levels are settled.", "These further numbers aren't settled. A state at a charge of +1 isn't counted, since a carrier is held only weakly or loosely, and a distortion that wasn't calculated might trap it. If it is counted, then by DD-RSH-CAM's own states, at +2, +1 and 0, (+2/+1) lies 0.78 eV below the conduction-band bottom, and (+1/0) lies 0.39 eV below the conduction-band bottom. The energy of an electron in a wide orbital depends on the cell. At its one k-point, the perfect crystal's lowest empty level lies 0.41 eV above the conduction-band bottom, and the electron gains up to 0.27 eV by exchange with itself."]}, "run_times": ["HSE06 single point, with a search for lower states, in our DFT code (96 atoms): 147 s on 8 vCPUs (AMD EPYC).", "HSE06 relaxation, with a search for lower states, in our DFT code (96 atoms): 65 s on 8 vCPUs (AMD EPYC).", "HSE06 band edges of the host in our DFT code, 2 runs (8 atoms): 6 to 9 s each on 16 vCPUs (AMD EPYC).", "HSE06 relaxation of the host's own cell in our DFT code (8 atoms): 11 s on 8 vCPUs (AMD EPYC).", "HSE06 relaxation, with a search for lower states, in our DFT code, 3 runs (96 atoms): 17 to 19 s each on one H200.", "DD-RSH-CAM single point, with a search for lower states, in our DFT code (96 atoms): 237 s on 8 vCPUs (AMD EPYC).", "DD-RSH-CAM relaxation, with a search for lower states, in our DFT code (96 atoms): 75 s on 8 vCPUs (AMD EPYC).", "DD-RSH-CAM band edges of the host in our DFT code, 2 runs (8 atoms): 7 to 9 s each on 16 vCPUs (AMD EPYC).", "DD-RSH-CAM relaxation of the host's own cell in our DFT code (8 atoms): 19 s on 8 vCPUs (AMD EPYC).", "DD-RSH-CAM relaxation, with a search for lower states, in our DFT code, 3 runs (96 atoms): 19 to 26 s each on one H200.", "HSE06 single point of a reference in our DFT code, 2 runs (3 to 4 atoms): 16 to 32 s each on 8 vCPUs (AMD EPYC).", "r²SCAN single point, with a search for lower states, in our DFT code, 3 runs (96 atoms): 39 to 54 s each on 8 vCPUs (AMD EPYC).", "r²SCAN single point of a reference in our DFT code, 2 runs (3 to 4 atoms): 4 to 6 s each on 8 vCPUs (AMD EPYC)."]}